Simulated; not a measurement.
{"formula": "GaTaO4", "space_group": "Cmmm", "property": "shifts of the vibrations at Γ with pressure", "method": {"name": "harmonic modes at Γ, from force constants by perturbation theory in r²SCAN, in cells with 2% less and more volume, with the shape and atoms relaxed", "program": "The DFT code, with our own scripts for the modes and their slopes", "known_error": "In our tests on 14 insulators without moments, half of 62 measured slopes, all under 10 cm⁻¹ per GPa, were met within 0.4, and nine in ten within 1.1."}, "notes": ["A Grüneisen parameter is −d ln ν/d ln V, and a slope is that times the frequency over the bulk modulus, both at zero pressure and 0 K.", "In our tests, two codes' Grüneisen parameters differed by up to 0.15 for lines above 170 cm⁻¹, and mostly by up to 0.4 for those from 90 to 150, and none under 90 was compared. For a line near 90 cm⁻¹ that pressure softens fast, they were −5.9 and −4.4.", "Polar modes are taken at their transverse frequencies.", "The values leave out spin–orbit coupling.", "The remaining notes are on the crystal's structure and ground state.", "The gap in r²SCAN is typically 20 to 30% too narrow, by our tests."], "caution": "The crystal's structure or ground state is in some doubt; see the notes after the results.", "values": {"highest_mode_slope_cm-1_per_GPa": 5.2, "highest_mode_gruneisen_parameter": 1.27, "least_gruneisen_parameter_of_modes_from_50_cm-1": -4.2, "modes": [{"frequency_cm-1": 89, "symmetry": "B1u", "allowed_in": "infrared", "gruneisen_parameter": 3.1, "slope_cm-1_per_GPa": 1.3, "kinetic_energy_and_motion": "Ta 41%, Ga 38%, O 21%"}, {"frequency_cm-1": 146, "symmetry": "B1g", "allowed_in": "Raman", "gruneisen_parameter": -4.2, "slope_cm-1_per_GPa": -3.0, "kinetic_energy_and_motion": "O 100%"}, {"frequency_cm-1": 198, "symmetry": "B2u", "allowed_in": "infrared", "gruneisen_parameter": 9.66, "slope_cm-1_per_GPa": 9.3, "kinetic_energy_and_motion": "Ga 75%, O 17%; stretches Ga–O"}, {"frequency_cm-1": 227, "symmetry": "B3u", "allowed_in": "infrared", "gruneisen_parameter": 0.54, "slope_cm-1_per_GPa": 0.6, "kinetic_energy_and_motion": "O 69%, Ga 29%"}, {"frequency_cm-1": 272, "symmetry": "B2u", "allowed_in": "infrared", "gruneisen_parameter": -0.65, "slope_cm-1_per_GPa": -0.9, "kinetic_energy_and_motion": "O 73%, Ta 25%"}, {"frequency_cm-1": 289, "symmetry": "B1u", "allowed_in": "infrared", "gruneisen_parameter": 2.14, "slope_cm-1_per_GPa": 3.0, "kinetic_energy_and_motion": "O 66%, Ga 33%; stretches Ta–O and Ga–O"}, {"frequency_cm-1": 315, "symmetry": "B3u", "allowed_in": "infrared", "gruneisen_parameter": 0.78, "slope_cm-1_per_GPa": 1.2, "kinetic_energy_and_motion": "Ga 48%, Ta 39%"}, {"frequency_cm-1": 376, "symmetry": "B2g", "allowed_in": "Raman", "gruneisen_parameter": 1.35, "slope_cm-1_per_GPa": 2.5, "kinetic_energy_and_motion": "O 100%; stretches Ga–O"}, {"frequency_cm-1": 435, "symmetry": "B1g", "allowed_in": "Raman", "gruneisen_parameter": 0.55, "slope_cm-1_per_GPa": 1.2, "kinetic_energy_and_motion": "O 100%"}, {"frequency_cm-1": 467, "symmetry": "B1u", "allowed_in": "infrared", "gruneisen_parameter": 1.41, "slope_cm-1_per_GPa": 3.2, "kinetic_energy_and_motion": "O 93%; stretches Ga–O"}, {"frequency_cm-1": 521, "symmetry": "B3u", "allowed_in": "infrared", "gruneisen_parameter": 1.82, "slope_cm-1_per_GPa": 4.6, "kinetic_energy_and_motion": "O 98%; stretches Ta–O and Ga–O"}, {"frequency_cm-1": 541, "symmetry": "B3g", "allowed_in": "Raman", "gruneisen_parameter": 1.08, "slope_cm-1_per_GPa": 2.8, "kinetic_energy_and_motion": "O 100%; stretches Ta–O"}, {"frequency_cm-1": 544, "symmetry": "B2u", "allowed_in": "infrared", "gruneisen_parameter": 1.76, "slope_cm-1_per_GPa": 4.7, "kinetic_energy_and_motion": "O 89%; stretches Ta–O and Ga–O"}, {"frequency_cm-1": 643, "symmetry": "Ag", "allowed_in": "Raman", "gruneisen_parameter": 1.39, "slope_cm-1_per_GPa": 4.3, "kinetic_energy_and_motion": "O 100%; stretches Ta–O and Ga–O"}, {"frequency_cm-1": 838, "symmetry": "Ag", "allowed_in": "Raman", "gruneisen_parameter": 1.27, "slope_cm-1_per_GPa": 5.2, "kinetic_energy_and_motion": "O 100%; stretches Ta–O and Ga–O"}], "bulk_modulus_GPa": 206, "percent_change_of_axes_for_1_percent_of_volume": {"a": 0.28, "b": 0.59, "c": 0.13}}, "structure": {"cell": {"a": 6.472, "b": 6.667, "c": 3.025}, "sites": [["Ga", "2a", 0, 0, 0], ["Ta", "2c", 0.5, 0, 0.5], ["O", "4h", 0.1956, 0, 0.5], ["O", "4i", 0, 0.3061, 0]], "relaxed_in": "r²SCAN", "starting_structure": "a calculated one from the Alexandria database"}, "ground_state": {"method": "r²SCAN", "program": "dft", "energy_above_hull_meV_per_atom": 30, "magnetic_order": "none"}, "notes_on_the_results": {"notes": ["A separate calculation of its harmonic spectrum, by frozen waves, found no imaginary mode at its own wavevectors.", "The remaining notes are on the crystal's structure and ground state.", "The crystal lies 30 meV per atom above another structure of this formula, one built by analogy with a form of InTaO₄, in space group P2/c."]}, "run_times": {"this_property": ["r²SCAN relaxation in a fixed cell, 6 runs (6 atoms, 576 k-points): from 8 s (1 step) to 15 s (4 steps) on 4 vCPUs (AMD EPYC), summing to 70 s.", "r²SCAN DFPT Γ-point phonons with their ground state, 3 runs (6 atoms, 216 k-points): 7 to 13 s each on 16 vCPUs, summing to 31 s.", "Together these used 13 vCPU-minutes."]}}